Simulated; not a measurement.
{"formula": "SrLaZn2", "space_group": "P4/mmm", "property": "orbital make-up of the electronic states", "method": {"name": "r²SCAN, with Löwdin's projections of the states", "program": "our DFT code", "known_error": "In our tests on 61 crystals, our DFT code and VASP agreed within 0.05 eV on a centre and 1 point on a share nine times in ten, but another choice of orbitals often changes a share by 10 to 60% of itself, and typically moves a centre by 0.1 eV, or by 0.3 for an early metal's d and 0.7 for a metal's p."}, "notes": ["Our DFT code projects the states on free atoms' orbitals, made orthogonal by Löwdin's method, and our own script averages over energy, so counts and shares are approximate.", "A shell's centre is the mean energy of the middle 80% of its filled states, over all its element's atoms, and its marks are the means around their 10% and 90% points. Its count includes its share of the bonds, so a formally empty shell has one too.", "In our tests against measurement (in arXiv:1505.05245 and arXiv:2007.11150), r²SCAN put the d states of Zn and Cd 1.6 to 3.2 eV too high.", "Energies are from the Fermi level, and states are counted down to −12 eV, or −17 for La 5d and Zn 3d. A shell may have gaps between its marks, so its centre is a mean and needn't be a level. Weight in a distant band can pull a mark far out, and the centre too.", "Densities of states are of both spins, and are converged to about 5%, except beside narrow peaks and in dips. Those at the Fermi level are averaged over about 0.1 eV, so beside a steep edge they take in its tail.", "The rest of the states lies in shells that aren't named, such as most elements' outer s, or in no orbital, as between the atoms. Most metals' empty p shells aren't projected on, so their neighbours' counts and shares take in part of that weight.", "The empty d shell of Sr is projected on for the shares, and not for the counts.", "The d shells of Sr and La are wide enough to take in part of the neighbours' states, so their weight in the filled states and at the Fermi level can be too high.", "The f shell of La is empty in the free atom, so its count is mixed in from other states, and its weight in the filled states and at the Fermi level depends much on the projection."], "structure": {"cell": {"a": 5.409, "c": 3.785}, "sites": [["Sr", "1a", 0, 0, 0], ["La", "1c", 0.5, 0.5, 0], ["Zn", "2e", 0, 0.5, 0.5]], "relaxed_in": "r²SCAN", "starting_structure": "a calculated one from the Alexandria database"}, "values": {"filled_shells": {"La 5d": {"electrons_per_atom": 2.9, "centre_eV": -1.51, "lower_mark_eV": -4.1, "upper_mark_eV": -0.3}, "La 4f": {"electrons_per_atom": 0.2, "centre_eV": -0.83, "lower_mark_eV": -3.6, "upper_mark_eV": -0.1}, "Zn 3d": {"electrons_per_atom": 10.0, "centre_eV": -7.21, "lower_mark_eV": -7.3, "upper_mark_eV": -7.1}}, "states_at_the_fermi_level_per_eV_per_atom": 0.65, "mean_states_per_eV_per_atom_in_ranges_from_the_fermi_level": {"−1.5 to 0 eV": 0.73, "−0.3 to 0 eV": 0.59, "0 to 0.3 eV": 0.74, "0 to 1.5 eV": 0.76}, "shares_at_the_fermi_level_percent": {"La 5d": 40, "Sr 4d": 23, "La 4f": 6, "Zn 3d": 1, "the rest": 31}, "states_at_the_fermi_level_per_eV_per_atom_of_its_element": {"Sr 4d": 0.58, "La 5d": 1.04, "La 4f": 0.15, "Zn 3d": 0.008}}, "ground_state": {"method": "r²SCAN", "program": "our DFT code", "energy_above_hull_meV_per_atom": 55, "magnetic_order": "none"}, "notes_on_the_results": {"notes": ["Within 1.5 eV of the Fermi level the density of states, per eV and atom and averaged over about 0.1 eV, is highest (1.61) at the upper end of that range. Within 1.5 eV of the Fermi level it is lowest (0.34) at +0.90 eV."]}, "run_times": {"this_property": ["Our DFT code, r²SCAN single point with density of states, 2 runs (4 atoms, 441 k-points, 2,448-point k-mesh for the density of states): 19 to 20 s each on 4 vCPUs (AMD EPYC).", "Of these, the runs added for the analysis of the shells (methods run: r²SCAN) used 80 vCPU-seconds.", "Of these, the runs added for the analysis of the Fermi level (methods run: r²SCAN) used 76 vCPU-seconds.", "A calculation may also rest on runs that weren't added for it."]}}